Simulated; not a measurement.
{"formula": "TaNb3Ga2B2", "space_group": "P3m1", "property": "relaxed structure and formation energy", "method": {"name": "r²SCAN", "program": "dft", "known_error": "On alloys and other crystals with few anions or none in our tests, it missed measured formation enthalpies by 0.05 eV per atom and volumes by 1.5% on average. Its competing phases and elements may have used any of our builds. Put on one zero, their energies agreed within 0.13 meV per atom in nine of ten, but about one magnetic run in fifty ended in another state."}, "notes": ["A learned potential took the relaxation's first steps, and DFT finished it. No distortion of lower symmetry was looked for, except any that an order of spins or orbitals brings, so the crystal may be unstable against one.", "The values with spin–orbit coupling rest on a further run, with no atom moved. All the others leave it out.", "The hull is built from a list of measured and predicted phases of these elements, in the same method. Most of those were relaxed by a learned potential and then loosely by DFT, which in a few left the potential's cell as it was.", "In our tests the cohesive energies of 22 transition metals missed by 0.4 eV per atom on average, and a compound carries its elements' errors in proportion.", "The states at the Fermi level are averaged over about 0.1 eV.", "A label such as Nb1 counts that element's sites, in the structure's order.", "Our list of phases has no other structure of this formula, so none was compared."], "structure": {"cell": {"a": 3.2, "c": 13.577}, "sites": [["Ta", "1a", 0, 0, 0], ["Nb", "1a", 0, 0, 0.3141], ["Nb", "1b", "1/3", "2/3", 0.5], ["Nb", "1b", "1/3", "2/3", 0.8155], ["Ga", "1a", 0, 0, 0.6578], ["Ga", "1b", "1/3", "2/3", 0.1571], ["B", "1c", "2/3", "1/3", 0.4071], ["B", "1c", "2/3", "1/3", 0.908]], "relaxed_in": "r²SCAN", "before_relaxation": {"source": "a calculated one from the Open Quantum Materials Database", "space_group": "P3m1", "cell": {"a": 3.211, "c": 13.698}, "sites": [["Ta", "1a", 0, 0, 0], ["Nb", "1a", 0, 0, 0.3154], ["Nb", "1b", "1/3", "2/3", 0.5003], ["Nb", "1b", "1/3", "2/3", 0.8164], ["Ga", "1a", 0, 0, 0.6583], ["Ga", "1b", "1/3", "2/3", 0.1581], ["B", "1c", "2/3", "1/3", 0.4079], ["B", "1c", "2/3", "1/3", 0.9083]]}}, "values": {"formation_energy_eV_per_atom": -0.538, "energy_above_hull_meV_per_atom": 116, "cohesive_energy_eV_per_atom": 6.2, "band_gap_eV": 0.0, "states_at_fermi_level_per_eV_per_atom": 0.23, "unenhanced_sommerfeld_coefficient_mJ_per_K2_per_mol_of_atoms": 0.55, "density_g_per_cm3": 8.56, "volume_Å3_per_atom": 15.05, "magnetic_order": "none", "formation_energy_with_spin_orbit_eV_per_atom": -0.54, "band_gap_with_spin_orbit_eV": 0.0, "states_at_fermi_level_with_spin_orbit_per_eV_per_atom": 0.24, "dimensions_of_bonding": 3, "is_polar": true, "nearest_neighbours_Å": {"Nb–B": 2.23, "Ta–B": 2.23, "Nb–Ga": 2.82}, "neighbours": {"Ta": "3 B at 2.23 Å, 3 Ga at 2.82 Å, 3 Nb at 3.11 Å and 6 Ta at 3.20 Å", "Nb1 and Nb2": "3 B at 2.24 Å, 3 Ga at 2.82 to 2.83 Å and 9 Nb at 3.13 to 3.20 Å", "Nb3": "3 B at 2.23 Å, 3 Ga at 2.83 Å, 3 Ta at 3.11 Å and 6 Nb at 3.20 Å", "Ga1": "6 Nb at 2.83 Å and 6 Ga at 3.20 Å [anticuboctahedron]", "Ga2": "3 Nb at 2.82 Å, 3 Ta at 2.82 Å and 6 Ga at 3.20 Å [anticuboctahedron]", "B1": "6 Nb at 2.24 Å [BNb₆ octahedron]", "B2": "3 Ta at 2.23 Å and 3 Nb at 2.23 Å [BTa₃Nb₃ octahedron]"}, "lowest_mixture_of_other_formulas": [{"formula": "Nb5Ga3B", "space_group": "P6_3/mcm", "share_of_atoms": 0.486, "formation_energy_eV_per_atom": -0.551, "structure_is_by_analogy": true}, {"formula": "TaNbB2", "space_group": "Amm2", "share_of_atoms": 0.284, "formation_energy_eV_per_atom": -0.87, "structure_is_from": "OQMD"}, {"formula": "Nb5Ga13", "space_group": "Cmmm", "share_of_atoms": 0.122, "formation_energy_eV_per_atom": -0.363, "structure_is_from": "the Materials Project"}, {"formula": "TaB", "space_group": "Cmcm", "share_of_atoms": 0.108, "formation_energy_eV_per_atom": -0.884, "structure_is_from": "the Materials Project"}], "energy_above_that_mixture_meV_per_atom": 116}, "notes_on_the_results": {"notes": ["The formation energy is relative to bcc Ta, bcc Nb, α-Ga and α-rhombohedral B.", "No lower state came from starting with parallel spins.", "Its electrons could fill whole bands, but these overlap the next by at least 1.28 eV."]}, "run_times": {"relaxation_and_ground_state": ["The learned potential PET-MAD, first guess at the structure, which DFT may not use (8 atoms): 15 s on 4 vCPUs (AMD EPYC).", "r²SCAN single point, 5 runs (8 atoms): from 11 s (288 k-points, light settings) to 24 s (900 k-points) on 4 vCPUs (Intel Xeon), summing to 87 s.", "r²SCAN relaxation, 2 runs (8 atoms): 6 s (432 k-points, 6 steps) and 17 s (900 k-points, 4 steps) on 16 vCPUs.", "r²SCAN single point with band energies (8 atoms, 432 k-points, bands at 221 k-points): 6 s on 16 vCPUs (AMD EPYC).", "r²SCAN single point with density of states (8 atoms, 225 k-points, 1,800-point k-mesh for the density of states): 19 s on 4 vCPUs (Intel Xeon).", "r²SCAN+SOC single point with density of states (8 atoms, 225 k-points, 1,800-point k-mesh for the density of states): 12 s on 16 vCPUs (AMD EPYC).", "Together these used 19 vCPU-minutes."]}}